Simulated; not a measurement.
{"formula": "AgCrP2O7", "space_group": "P2_1/c", "property": "Bader charges", "method": {"name": "r²SCAN+U (U = 1 eV on Cr), with Bader's analysis of the density", "program": "our DFT code", "known_error": "In our tests on over 100 crystals, our DFT code's and VASP's mean charges of an element differed by 0.01 e in the median, and by about 0.3 e at most, in perchlorates, where our DFT code's match a calculation with all the electrons."}, "notes": ["Sites are numbered by element in the order of the structure's list, and are given only where an element's atoms differ by 0.05 e or more.", "A Bader charge is not an oxidation state: in a salt it's usually smaller, and in an alloy it also counts how the atoms share the space.", "Our own script averages the atoms' charges, and gives any maximum of the density on a bond between two like atoms of a non-metal or metalloid to those atoms.", "The remaining notes are on the crystal's structure and ground state.", "In our tests on oxides, the gap in r²SCAN with a U missed measured ones by 0.5 eV on average, and was about as often too wide as too narrow.", "r²SCAN+U can choose the wrong magnetic order, or give one to a crystal that really has none."], "structure": {"cell": {"a": 7.323, "b": 7.949, "c": 9.504, "beta": 111.84}, "sites": [["Ag", "4e", 0.2007, 0.0282, 0.1847], ["Cr", "4e", 0.2402, 0.0057, 0.7506], ["P", "4e", 0.1749, 0.7067, 0.9533], ["P", "4e", 0.4233, 0.2468, 0.0443], ["O", "4e", 0.0348, 0.584, 0.8445], ["O", "4e", 0.1443, 0.6099, 0.3989], ["O", "4e", 0.1846, 0.6967, 0.1153], ["O", "4e", 0.307, 0.2076, 0.8791], ["O", "4e", 0.3124, 0.1325, 0.6044], ["O", "4e", 0.383, 0.6518, 0.9467], ["O", "4e", 0.4918, 0.0884, 0.1422]], "relaxed_in": "r²SCAN+U (U = 1 eV on Cr)", "starting_structure": "a guess, made by putting other elements into another crystal's structure, and relaxing or resizing it with learned potentials"}, "values": {"mean_charges_e": {"Ag": 0.75, "Cr": 2.02, "P": 3.89, "O": -1.51}, "charges_of_unlike_sites_e": {"O1": -1.49, "O2": -1.49, "O3": -1.49, "O4": -1.49, "O5": -1.51, "O6": -1.61, "O7": -1.48}, "mean_basin_volumes_Å3": {"Ag": 18.9, "Cr": 7.7, "P": 2.8, "O": 13.8}}, "ground_state": {"method": "r²SCAN+U", "program": "our DFT code", "energy_above_hull_meV_per_atom": 0, "magnetic_order": "antiferromagnetic"}, "run_times": {"this_property": ["Our DFT code, r²SCAN+U single point with Bader charges (44 atoms, 80 k-points, spin-polarised): 2.0 min on 16 vCPUs (AMD EPYC)."]}}